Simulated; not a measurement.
{"material": "amorphous GeO₂", "defect": "interstitial N", "method": "These results are calculated by density functional theory, in the hybrid HSE06 unless a key names another functional. The film is modelled by 6 periodic cells, with no surface, which were chosen from 11 for a low energy and a wide gap. First the learned potential PET-MAD-S 1.6 quenched them from the melt at about 60 K/ps, with springs to keep hot anions from pairing. r²SCAN then aged each by keeping whichever of over 100 local disturbances lowered it, and r²SCAN+rVV10 relaxed it to zero stress. Plain r²SCAN then relaxed its atoms once more. Each site is a random hollow of a cell. The film only relaxes about the defect, and isn't melted or annealed with it, so an impurity that was there during growth may be bonded otherwise. The search can move the defect by a bond or more, and to another place at each charge. Our plane-wave PAW DFT code relaxed each charge at fixed volume and spin, first in r²SCAN (500 eV) from distorted starts and from the neighbouring charges' structures, and then in HSE06 (450 eV) from the best of those, at the k-point (¼, ¼, ¼), with Γ too for the band edges. Spin–orbit coupling and zero-point motion are left out. Charged cells have Kumagai and Oba's correction, and vertical levels that of Gake et al., both in our own code, with the film's dielectric constants from perturbation theory in r²SCAN, at Γ in one to three of its cells.", "known_error": "In our tests, mostly on vacancies, H and main-group guests in oxides and nitrides, a site's thermodynamic level in HSE06 moved by 0.05 eV in VASP at the same structures (root mean square), by 0.2 in a cell four times as large, and by 0.2 with 60% more starts, which moved a mean of six sites by 0.1. Most hardly moved, and a few by 1 eV or more. Those starts moved HSE06's vertical levels by 0.4 eV, and formation energies in both HSE06 and r²SCAN by 0.2, apart from two sites in Si₃N₄. Where we compared them, HSE06's gaps of such cells lay from about 1.5 eV under measured ones (SiO₂ and AlN) to about 1 over (Nb₂O₅), so whether a level near an edge is in a real film's gap isn't settled.", "check_against_measurements": "In HSE06, eleven vertical levels in amorphous oxides were 0.9 eV from measured absorption, photoemission and detrapping energies (root mean square), which misses our bar of 0.6, though an absorption also has the attraction that these leave out. The error in a change was 1.2 eV, against 2.1 for predicting none. HSE06's thermodynamic levels in two silicate glasses failed against redox potentials in melts: under 80% of pairs were in order, and changes were worse than predicting none. A melt compensates each charge and these cells don't, and the errors follow the defect's charge, by about 1 eV for each unit.", "definitions": "A level is the Fermi level at which two relaxed charges are equal in energy, whatever barrier lies between them. A vertical level keeps the atoms of its first charge, and has no attraction between electron and hole. Each method's edges are its own highest filled and lowest empty levels of the same cell with nothing added. They can be tail states, and they and the film's own traps can lie on the miscoordinated atoms that a fast quench leaves. U is the level at which a charge gains an electron less that at which it loses one. It is given only at sites where every carrier is on or beside the defect, so its mean needn't be the difference of the mean levels. A carrier counts as spread if under about half of it lies in a sphere of 15 atoms' volume. So small a cell can't hold a shallow, hydrogen-like state. A state with no unpaired electron is spin-restricted. Each method has its own state of each charge, which is the lowest that it found, except that one with a spread carrier has to be 0.7 eV lower to count, and one with a carrier trapped elsewhere 0.5 eV. Charges that weren't tried can be lower, as the film itself can trap further carriers. A bond is any contact within 0.45 Å of the covalent radii's sum that no third atom bridges at over 80°. Formation energies have the Fermi level at the method's own valence edge, and exchange atoms with N₂ molecules. They leave out what the glass itself gained, where undoing the defect shows a gain. An atom's spin or share is that in its Voronoi cell.", "charges_tried": ["+1", "0", "−1", "−2"], "charges_left_out_as_too_large_for_the_cell": ["−3"], "site": "6 of 6", "place_angstrom": [7.96, 10.7, 1.37], "the_host_cells_atoms_by_number_of_bonds_in_r2scan": {"Ge": {"4": 36}, "O": {"2": 72}}, "structure_before_relaxing_made_from_the_r2scan_host": {"lattice_angstrom": [[12.216, -0.336, -0.375], [-0.352, 12.298, 0.174], [-0.378, 0.186, 11.481]], "positions_angstrom": {"Ge1": [4.86, 0.44, 0.19], "Ge2": [6.83, 8.52, 10.1], "Ge3": [-0.54, 3.35, 10.43], "Ge4": [0.73, 9.36, 10.86], "Ge5": [4.32, 2.21, 8.97], "Ge6": [9.07, 8.0, 1.31], "Ge7": [1.39, 0.42, 5.83], "Ge8": [5.92, 10.61, 8.27], "Ge9": [1.84, 3.31, 5.37], "Ge10": [2.24, 6.26, 4.77], "Ge11": [1.4, 2.48, 8.1], "Ge12": [11.34, 9.26, 7.46], "Ge13": [0.03, 0.58, 3.05], "Ge14": [2.13, 7.08, 8.0], "Ge15": [7.05, 9.04, 5.98], "Ge16": [1.27, 8.75, 3.51], "Ge17": [6.58, 1.39, 7.22], "Ge18": [6.08, 2.75, 1.65], "Ge19": [10.29, 5.98, 3.48], "Ge20": [3.29, 4.46, 1.14], "Ge21": [4.14, 5.23, 9.86], "Ge22": [1.81, 9.72, 6.42], "Ge23": [4.03, 10.02, 10.54], "Ge24": [-0.35, 6.58, 10.3], "Ge25": [3.63, 7.49, 2.4], "Ge26": [1.88, 1.79, 1.03], "Ge27": [6.91, 4.95, 11.27], "Ge28": [7.38, 5.02, 2.96], "Ge29": [11.21, 3.07, 3.67], "Ge30": [9.01, 1.97, 5.55], "Ge31": [6.43, 7.96, 3.19], "Ge32": [9.42, 6.96, 6.29], "Ge33": [11.46, 10.01, 1.29], "Ge34": [9.22, 1.82, 8.48], "Ge35": [9.28, 11.52, 6.87], "Ge36": [8.71, 6.24, 9.04], "O37": [11.63, 1.87, 2.5], "O38": [2.03, 3.4, 1.7], "O39": [2.29, 3.55, 7.04], "O40": [2.88, 4.55, 10.86], "O41": [0.54, 10.41, 0.48], "O42": [0.18, 3.42, 8.85], "O43": [-0.02, 9.72, 9.33], "O44": [9.75, 2.62, 7.01], "O45": [10.88, 11.55, 1.84], "O46": [1.59, 0.6, 2.27], "O47": [3.52, 6.52, 8.88], "O48": [2.37, 8.69, 2.14], "O49": [0.56, 1.89, -0.12], "O50": [5.15, 1.23, 10.16], "O51": [9.58, 0.33, 5.34], "O52": [1.99, 6.26, 6.47], "O53": [7.41, 7.42, 8.84], "O54": [8.11, 7.6, -0.08], "O55": [2.33, 1.67, 4.97], "O56": [-0.35, 4.98, 11.04], "O57": [7.47, 2.04, 8.59], "O58": [10.27, 6.95, 2.03], "O59": [6.99, 3.31, 3.04], "O60": [6.51, 3.29, 11.62], "O61": [4.78, 3.91, 1.82], "O62": [9.41, 0.08, 8.22], "O63": [2.63, 1.84, 9.15], "O64": [5.15, 8.23, 2.01], "O65": [6.4, 11.95, 7.29], "O66": [4.89, 1.72, 7.39], "O67": [8.73, 5.37, 3.98], "O68": [9.08, 5.65, 7.42], "O69": [2.01, 11.43, 6.69], "O70": [8.31, 10.18, 6.35], "O71": [6.22, 6.23, 3.46], "O72": [10.04, 9.28, 0.63], "O73": [10.02, 8.15, 7.45], "O74": [4.78, 3.89, 8.95], "O75": [5.81, 9.23, 7.19], "O76": [5.75, 1.04, 1.59], "O77": [2.24, 9.49, 4.76], "O78": [9.56, 2.81, 4.15], "O79": [-0.15, 12.2, 4.83], "O80": [3.34, 1.26, 0.28], "O81": [10.88, 10.87, 7.05], "O82": [10.2, 6.75, 9.81], "O83": [3.65, 7.04, 4.11], "O84": [11.3, 4.65, 2.97], "O85": [0.3, 7.75, 11.42], "O86": [0.6, 6.76, 8.8], "O87": [2.43, 4.57, 4.33], "O88": [7.99, 8.47, 2.6], "O89": [8.1, 4.91, 10.01], "O90": [4.17, 11.19, 11.86], "O91": [10.01, 2.49, 9.87], "O92": [5.13, 8.65, 10.6], "O93": [2.62, 8.74, 7.64], "O94": [0.89, 7.09, 3.99], "O95": [7.26, 2.0, 5.72], "O96": [0.08, 3.34, 5.4], "O97": [2.45, 9.33, 10.61], "O98": [4.36, 10.87, 9.03], "O99": [10.63, 6.73, 5.05], "O100": [-0.19, 9.58, 3.14], "O101": [7.88, 5.41, 1.32], "O102": [7.87, 7.52, 5.71], "O103": [6.14, 9.1, 4.48], "O104": [7.12, 10.16, 9.5], "O105": [0.17, 9.12, 6.52], "O106": [5.48, 5.87, 10.8], "O107": [0.64, 1.18, 7.22], "O108": [3.06, 6.14, 1.46], "N109": [7.96, 10.7, 1.37]}}, "gap_in_hse06_ev": 5.16, "gap_in_r2scan_ev": 3.88, "levels": [{"charges": "+1/0", "above_valence_edge_in_hse06_ev": 2.2, "below_conduction_edge_in_hse06_ev": 2.95, "above_valence_edge_in_r2scan_ev": 1.23}, {"charges": "0/−1", "above_valence_edge_in_hse06_ev": 3.86, "below_conduction_edge_in_hse06_ev": 1.29, "above_valence_edge_in_r2scan_ev": 2.91}, {"charges": "−1/−2", "above_valence_edge_in_hse06_ev": 5.59, "below_conduction_edge_in_hse06_ev": -0.43, "above_valence_edge_in_r2scan_ev": 4.32, "notes_on_hse06": ["Here it lies above the conduction edge, so charge −2 is at best metastable."]}], "vertical_levels": [{"from_charge": "+1", "to_charge": "0", "above_valence_edge_in_hse06_ev": 3.73, "below_conduction_edge_in_hse06_ev": 1.43}, {"from_charge": "0", "to_charge": "+1", "above_valence_edge_in_hse06_ev": 0.46, "below_conduction_edge_in_hse06_ev": 4.69}, {"from_charge": "0", "to_charge": "−1", "above_valence_edge_in_hse06_ev": 5.74, "below_conduction_edge_in_hse06_ev": -0.59, "notes_on_hse06": ["Here it lies within the conduction band."]}, {"from_charge": "−1", "to_charge": "0", "above_valence_edge_in_hse06_ev": 2.18, "below_conduction_edge_in_hse06_ev": 2.98}, {"from_charge": "−2", "to_charge": "−1", "above_valence_edge_in_hse06_ev": 1.93, "below_conduction_edge_in_hse06_ev": 3.22}], "u_by_charge_in_hse06_ev": {"0": 1.66, "−1": 1.73}, "states_in_hse06": [{"charge": "+1", "unpaired_electrons": 0, "carriers": "on or beside the defect", "lowest_of_the_charges_tried_at_fermi_levels": "below 2.20 eV", "formation_energy_in_hse06_ev": 1.2, "formation_energy_in_r2scan_ev": 2.01, "correction_included_in_hse06_ev": 0.38, "bonds_of_the_added_N": "O at 1.17, Ge at 2.01, Ge at 2.06 Å", "new_bonds_between_anions": ["O76–N109 at 1.17 Å"], "other_minima": [{"uncorrected_energy_over_this_in_hse06_ev": 0.2, "unpaired_electrons": 0}], "unpaired_electrons_tried_in_either_method": [0, 2], "starts": {"HSE06": 2, "r²SCAN": 29}, "largest_force_ev_per_angstrom": 0.012, "relaxed_positions_of_atoms_that_moved_over_0.15_angstrom": {"Ge1": [4.71, 0.36, -0.04], "Ge18": [5.98, 2.93, 1.79], "Ge23": [3.97, 9.9, 10.47], "O38": [1.91, 3.49, 1.66], "O59": [6.94, 3.43, 3.14], "O60": [6.34, 3.3, 11.71], "O61": [4.59, 3.89, 2.03], "O76": [6.29, 0.19, 2.37], "O80": [3.51, 1.44, 0.54], "O90": [3.97, 11.15, 11.76], "N109": [5.47, 13.23, 1.77]}}, {"charge": "0", "unpaired_electrons": 1, "carriers": "on or beside the defect", "lowest_of_the_charges_tried_at_fermi_levels": "above 2.20 eV and below 3.86 eV", "formation_energy_in_hse06_ev": 3.4, "formation_energy_in_r2scan_ev": 3.24, "bonds_of_the_added_N": "O at 1.27, Ge at 1.91, Ge at 1.95 Å", "new_bonds_between_anions": ["O92–N109 at 1.27 Å"], "atoms_with_most_spin": [{"atom": "O92", "spin": 0.49, "from_the_added_atom_angstrom": 1.3, "bonds": "N at 1.27 Å"}, {"atom": "N109", "spin": 0.46}], "unpaired_electrons_tried_in_either_method": [1, 3], "starts": {"HSE06": 1, "r²SCAN": 42}, "largest_force_ev_per_angstrom": 0.025, "relaxed_positions_of_atoms_that_moved_over_0.15_angstrom": {"Ge2": [6.75, 8.24, 10.07], "Ge14": [2.27, 7.02, 7.9], "Ge18": [6.2, 2.79, 1.56], "Ge20": [3.43, 4.53, 0.99], "Ge21": [4.35, 5.39, 9.76], "Ge24": [-0.18, 6.57, 10.29], "Ge27": [7.16, 4.87, 11.22], "Ge36": [8.89, 6.2, 8.98], "O38": [2.41, 3.25, 1.56], "O40": [2.99, 4.87, 10.74], "O43": [-0.21, 9.71, 9.39], "O47": [3.78, 6.33, 8.42], "O50": [5.13, 1.32, 10.28], "O52": [1.85, 6.32, 6.37], "O53": [7.56, 7.34, 8.8], "O60": [6.83, 3.21, 11.63], "O61": [5.06, 4.11, 1.4], "O63": [2.66, 2.08, 9.29], "O74": [4.96, 3.9, 9.06], "O76": [5.61, 1.16, 1.63], "O78": [9.54, 2.89, 4.28], "O80": [3.16, 0.69, 0.24], "O82": [10.4, 6.75, 9.65], "O86": [0.87, 6.69, 8.88], "O89": [8.43, 4.89, 10.04], "O90": [4.45, 11.17, 11.86], "O92": [4.02, 7.52, 10.77], "O97": [2.3, 9.81, 10.55], "O104": [6.89, 9.96, 9.64], "O106": [5.86, 5.87, 10.55], "O107": [0.79, 1.16, 7.31], "O108": [2.99, 6.05, 1.64], "N109": [5.23, 8.26, -0.97]}}, {"charge": "−1", "unpaired_electrons": 0, "carriers": "on or beside the defect", "lowest_of_the_charges_tried_at_fermi_levels": "above 3.86 eV", "formation_energy_in_hse06_ev": 7.27, "formation_energy_in_r2scan_ev": 6.15, "correction_included_in_hse06_ev": 0.2, "bonds_of_the_added_N": "O at 1.41, Ge at 1.83, Ge at 1.85 Å", "new_bonds_between_anions": ["O92–N109 at 1.41 Å"], "unpaired_electrons_tried_in_either_method": [0, 2], "starts": {"HSE06": 1, "r²SCAN": 38}, "largest_force_ev_per_angstrom": 0.029, "relaxed_positions_of_atoms_that_moved_over_0.15_angstrom": {"Ge2": [6.66, 8.13, 10.11], "Ge5": [4.41, 2.47, 9.16], "Ge14": [2.27, 7.0, 7.87], "Ge17": [6.56, 1.37, 7.41], "Ge18": [6.19, 2.79, 1.5], "Ge20": [3.41, 4.51, 0.99], "Ge21": [4.28, 5.68, 9.92], "Ge24": [-0.17, 6.56, 10.28], "Ge26": [2.01, 1.61, 0.99], "Ge27": [7.18, 4.91, 11.2], "Ge36": [8.89, 6.22, 8.99], "O38": [2.5, 3.17, 1.59], "O40": [2.88, 4.95, 10.77], "O41": [0.37, 10.42, 0.48], "O47": [3.74, 6.22, 8.33], "O50": [5.14, 1.35, 10.29], "O52": [1.79, 6.36, 6.33], "O53": [7.56, 7.35, 8.78], "O54": [8.25, 7.53, -0.15], "O57": [7.52, 1.99, 8.75], "O60": [6.88, 3.23, 11.62], "O61": [5.08, 4.13, 1.3], "O63": [2.7, 2.19, 9.36], "O65": [6.37, 11.94, 7.48], "O66": [4.93, 1.9, 7.58], "O72": [9.93, 9.38, 0.75], "O74": [4.97, 4.07, 9.37], "O76": [5.61, 1.16, 1.59], "O78": [9.54, 2.88, 4.32], "O79": [-0.11, 12.32, 4.93], "O80": [3.17, 0.58, 0.25], "O82": [10.42, 6.77, 9.64], "O86": [0.84, 6.67, 8.84], "O89": [8.47, 4.88, 10.04], "O90": [4.53, 11.13, 11.83], "O91": [10.09, 2.38, 9.99], "O92": [3.96, 7.33, 10.8], "O95": [7.25, 1.98, 5.91], "O97": [2.33, 9.83, 10.68], "O104": [6.87, 9.87, 9.65], "O106": [5.98, 6.01, 10.53], "O107": [0.89, 1.15, 7.36], "O108": [2.94, 5.96, 1.79], "N109": [5.23, 8.17, -1.07]}}, {"charge": "−2", "unpaired_electrons": 1, "carriers": "on or beside the defect", "formation_energy_in_hse06_ev": 12.86, "formation_energy_in_r2scan_ev": 10.47, "correction_included_in_hse06_ev": 0.88, "bonds_of_the_added_N": "Ge at 1.80, Ge at 1.81 Å", "atoms_with_most_spin": [{"atom": "N109", "spin": 0.76}, {"atom": "O92", "spin": 0.14, "from_the_added_atom_angstrom": 2.5, "bonds": "Ge at 1.82, Ge at 1.88 Å"}], "unpaired_electrons_tried_in_either_method": [1], "starts": {"HSE06": 1, "r²SCAN": 35}, "largest_force_ev_per_angstrom": 0.022, "relaxed_positions_of_atoms_that_moved_over_0.15_angstrom": {"Ge5": [4.39, 2.59, 9.21], "Ge6": [8.94, 7.97, 1.39], "Ge10": [2.46, 6.26, 4.47], "Ge14": [2.22, 7.01, 7.81], "Ge16": [1.42, 8.65, 3.31], "Ge17": [6.56, 1.5, 7.38], "Ge20": [3.13, 4.35, 1.21], "Ge21": [4.0, 5.73, 10.32], "Ge22": [1.84, 9.69, 6.23], "Ge24": [-0.23, 6.57, 10.1], "Ge25": [3.57, 7.3, 1.74], "Ge26": [1.91, 1.49, 0.98], "Ge31": [6.2, 7.92, 3.18], "O38": [2.3, 2.95, 1.81], "O40": [2.74, 4.6, 10.96], "O41": [0.23, 10.39, 0.35], "O45": [10.77, 11.48, 2.0], "O46": [1.47, 0.4, 2.25], "O48": [2.33, 8.59, 1.82], "O50": [5.14, 1.43, 10.3], "O52": [2.28, 6.29, 6.23], "O57": [7.54, 2.06, 8.73], "O60": [6.65, 3.34, 11.71], "O61": [4.82, 4.1, 1.61], "O63": [2.71, 2.12, 9.3], "O64": [5.14, 8.18, 1.84], "O65": [6.32, 12.06, 7.39], "O66": [4.96, 2.09, 7.6], "O69": [2.14, 11.39, 6.51], "O72": [9.86, 9.33, 0.82], "O74": [4.81, 4.22, 9.48], "O76": [5.52, 1.19, 1.64], "O77": [2.3, 9.49, 4.58], "O80": [3.15, 0.59, 0.19], "O82": [10.32, 6.74, 9.66], "O83": [3.7, 7.18, 3.7], "O85": [0.45, 7.75, 11.19], "O86": [0.64, 6.66, 8.56], "O87": [2.61, 4.5, 4.28], "O88": [7.84, 8.33, 2.66], "O89": [8.23, 4.95, 10.09], "O90": [4.53, 11.21, 11.85], "O92": [3.44, 7.11, 11.45], "O93": [2.57, 8.72, 7.5], "O95": [7.26, 2.1, 5.88], "O97": [2.32, 9.96, 10.64], "O100": [-0.06, 9.52, 3.06], "O105": [0.15, 9.27, 6.35], "O106": [5.7, 6.09, 10.83], "O107": [0.9, 1.12, 7.3], "O108": [2.57, 5.78, 1.96], "N109": [5.37, 8.4, -1.24]}}]}